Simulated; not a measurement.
{"formula": "Ba5Al5P", "space_group": "P-6m2", "property": "optical response and colour of a metal", "method": {"name": "r²SCAN", "program": "dft", "known_error": "In our tests on 21 metals, its reflectance near 633 nm missed the measured one by 4 percentage points in the median, but by 19 to 28 in copper, TiN and AuAl₂, and in an earlier test by 38 in VN."}, "notes": ["The spectrum is that of independent particles, without local fields or spin–orbit coupling. The free electrons' damping isn't calculated, but taken as 0.1 eV. The transitions between bands are smeared by 0.1 eV, and their lifetimes, which would smooth peaks and dips, are left out.", "A reflectance is a flat surface's at normal incidence, and the colour is that of its mirror reflection in daylight. They and ε are means over polarisations. The film is free-standing and has that mean ε, and the sunlight is AM1.5G. The sphere is far smaller than the wavelength, and a value for a range is a mean over photon energy. The dip is the lowest clear local minimum from 390 to 750 nm, and its place is only rough."], "caution": "Some of these results are doubtful; see the notes after them.", "values": {"unscreened_plasma_energy_of_free_electrons_eV": null, "polarisation_of_plasmon_and_onset": "none, as they are those of the mean ε", "lowest_plasmon_eV": null, "interband_onset_eV": null, "reflectance_percent": {"450 nm": 47, "550 nm": 47, "633 nm": 50, "650 nm": 50}, "permittivity_at_633_nm": {"ε1": 2.3, "ε2": 18}, "dip_in_reflectance": {"wavelength_nm": 520, "reflectance_percent": 46}, "interband_ε2": {"0.5 eV": 19, "0.75 eV": 17, "1 eV": 20, "1.25 eV": 29, "1.5 eV": 31, "2 eV": 18, "3 eV": 14, "5 eV": 4.1}, "colour_CIELAB": {"L*": 75, "a*": 2, "b*": 1, "C*": 2}, "sunlight_absorbed_by_an_opaque_piece_percent": 49, "daylight_through_a_10_nm_film_percent": 28, "width_of_hyperbolic_range_eV": 0.0, "absorption_of_a_small_sphere_in_water_um2_per_um3": {"400 to 700 nm": 16, "700 to 1350 nm": 4.1}, "mean_interband_ε2_from_800_to_2500_nm": 23}, "structure": {"cell": {"a": 5.949, "c": 11}, "sites": [["Ba", "1a", 0, 0, 0], ["Ba", "2h", "1/3", "2/3", 0.3115], ["Ba", "2i", "2/3", "1/3", 0.21], ["Al", "2g", 0, 0, 0.3184], ["Al", "3k", 0.8235, 0.1765, 0.5], ["P", "1c", "1/3", "2/3", 0]], "relaxed_in": "r²SCAN", "starting_structure": "a calculated one, made by putting other elements into a structure from the Materials Project or the Crystallography Open Database and relaxing it with the learned potential PET-OMat"}, "ground_state": {"method": "r²SCAN", "program": "dft", "energy_above_hull_meV_per_atom": 40, "magnetic_order": "none"}, "notes_on_the_results": {"notes": ["In this method it is a semimetal, whose few free carriers depend on how the Fermi level is smeared. Their plasma energy comes out about 1.0 eV (1.1 across c and 0.9 along c), which is too rough to count as a value, and the plasmon gets none either.", "Up to 8 eV, the mean ε₂ of the transitions between bands has a local peak of 31 at 1.4 eV. It is already over 1 at 0.3 eV, the lowest energy that is looked at, so no onset is given.", "At 633 nm, depending on the polarisation, it reflects 51% across c and 48% along c, a contrast of 3 points.", "The absorption of a small sphere of it in water has no strong, clear peak between 0.5 and 5 eV, but rises to 128 μm² per μm³ by 5 eV. The sphere's plasmon needs ε₁ near −3.5 and a small ε₂.", "From 1.54 eV to 1.75 eV, ε₁ is negative for one polarisation and positive for another, and that is the widest of several such stretches. But to count as hyperbolic it has to be larger in size than ε₂ in both, and no such range is 0.05 eV wide. Within that stretch it comes nearest at 1.64 eV, where ε is −2.9 + 23i across c and 8.6 + 23i along c."]}, "run_times": {"this_property": ["r²SCAN single point with independent-particle optics (11 atoms, 256 k-points, 153 bands, k·p interpolation between the k-points): 1.7 min on 4 vCPUs (AMD EPYC)."]}}